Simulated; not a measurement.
{"formula": "Tl3TaSe4", "space_group": "I-43m", "property": "band gap", "method": {"name": "HSE06, without phonons or spin–orbit coupling, but for the values that name the coupling", "program": "dft", "known_error": "In our tests on 56 compounds of Tl, Pb or Bi, HSE06 without spin–orbit coupling missed the measured gap by 0.5 eV on average, and was usually too wide."}, "notes": ["The change that spin–orbit coupling makes to the gap is from HSE06 made self-consistent with it.", "In our tests on 16 gaps under 4 eV, HSE06 with the coupling was 0.2 eV narrower than measured on average, and it can be 1 eV narrower in an ionic crystal."], "structure": {"cell": {"a": 7.873}, "sites": [["Tl", "6b", 0, 0.5, 0.5], ["Ta", "2a", 0, 0, 0], ["Se", "8c", 0.176, 0.176, 0.176]], "relaxed_in": "r²SCAN+rVV10", "starting_structure": "a calculated one from the Materials Project"}, "values": {"band_gap_eV": 2.78, "gap_type": "direct", "valence_top_at": "N", "conduction_bottom_at": "N", "least_direct_gap_eV": 2.78, "band_gap_with_spin_orbit_eV": 2.35, "gap_type_with_spin_orbit": "indirect", "least_direct_gap_with_spin_orbit_eV": 2.46}, "ground_state": {"method": "r²SCAN+rVV10", "program": "dft", "energy_above_hull_meV_per_atom": 0, "band_gap_eV": 2.42, "band_gap_with_spin_orbit_eV": 2.0, "magnetic_order": "none"}, "run_times": {"this_property": ["HSE06 single point (8 atoms, 32 k-points): 14 s on 16 vCPUs (AMD EPYC).", "HSE06 single point with band energies (8 atoms, 3×3×3 k-mesh, bands at 3 k-points): 14 s on 16 vCPUs (AMD EPYC).", "HSE06+SOC single point with band energies (8 atoms, 3×3×3 k-mesh, bands at 3 k-points): 4.7 min on 16 vCPUs (Intel Xeon Platinum 8488C).", "Together these used 82 vCPU-minutes."]}}